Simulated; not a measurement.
{"formula": "LaCu3Ru4O12", "space_group": "Im-3", "property": "vacancy", "of": {"defect": "La vacancy", "charge": 0}, "method": {"name": "r²SCAN supercell, relaxed in a fixed cell", "program": "dft", "known_error": "In 25 pure metals the vacancy's energy was 0.3 eV from the measured one on average and up to 1.1 eV off; no alloy or metallic compound was checked, and of magnetic compounds only two oxides, whose O vacancies were 0.3 and 0.9 eV too high."}, "notes": ["It is in a ferrimagnetic supercell of 80 atoms that repeats every 10.6 Å.", "In the compound the chemical potential of La is at most its element's, and wherever it is lower, the vacancy costs less by as much.", "The remaining notes are on the crystal's structure and ground state.", "r²SCAN binds monovalent Cu in oxides too weakly against divalent Cu and the metal, by about 0.1 eV for each Cu atom in our test against measurement. So it makes Cu₂O unstable against CuO and Cu, though the real one is stable.", "Without a U, r²SCAN can turn an insulating oxide or halide with moments into a metal.", "r²SCAN can give a metal moments that are too large, or that the real one lacks, and can choose the wrong order."], "caution": "The crystal's structure or ground state is in some doubt; see the notes after the results.", "values": {"formation_energy_with_its_atom_put_in_its_element_eV": 7.63, "the_same_with_no_atom_moved_eV": 8.76, "element_as": "double hcp La (space group P6_3/mmc)", "change_of_net_moment_muB": 3.0}, "structure": {"cell": {"a": 7.471}, "sites": [["La", "2a", 0, 0, 0], ["Cu", "6b", 0, 0.5, 0.5], ["Ru", "8c", 0.25, 0.25, 0.25], ["O", "24g", 0, 0.1727, 0.3084]], "relaxed_in": "r²SCAN", "starting_structure": "a calculated one from the Materials Project"}, "ground_state": {"method": "r²SCAN", "program": "dft", "energy_above_hull_meV_per_atom": 9, "magnetic_order": "ferrimagnetic"}, "notes_on_the_results": {"notes": ["Relaxing moves the nearest atoms: 12 O by 0.06 Å outwards.", "A learned potential (PET-OMat) gave DFT its first guess, and found no other low minimum by pushing the atoms around this vacancy.", "The remaining notes are on the crystal's structure and ground state.", "The ground state leaves out spin–orbit coupling, which is strong on Ru, and can change or remove the moments, and with them the order and any gap."]}, "run_times": {"this_property": ["The learned potential PET-OMat, relaxations of a supercell with a vacancy (79 atoms, 1 defect position): 41 s on 16 vCPUs (AMD EPYC).", "r²SCAN relaxation in a fixed cell, 2 runs (3×3×3 k-mesh, spin-polarised, 4 steps): 29 s (79 atoms) and 34 s (80 atoms) on 16 vCPUs (AMD EPYC).", "r²SCAN single point, 3 runs (spin-polarised): from 17 s (20 atoms, 864 k-points) to 1.7 min (79 atoms, 6×6×6 k-mesh) on 16 vCPUs (AMD EPYC), summing to 2.4 min.", "r²SCAN single point (20 atoms, 108 k-points, spin-polarised): 14 s on 4 vCPUs (AMD EPYC).", "Together these used 67 vCPU-minutes.", "Its runs, timed or not, include those on the perfect crystal, but not any shared ones behind its element's energy."]}}